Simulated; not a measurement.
{"formula": "PtAu2F8", "space_group": "P-1", "property": "effective masses", "method": {"name": "r²SCAN+rVV10 without spin–orbit coupling or phonons, as the bare bands' conductivity masses, averaged over each edge's carriers at 300 K", "program": "The DFT code and BoltzTraP2 26.3.1"}, "notes": ["A carrier's mass is the harmonic mean over directions.", "The distance to the next band is the least at one k-point, among the states within 0.1 eV of the edge.", "Spin–orbit coupling on its heavy atoms can change the masses markedly.", "Values are capped at 50 mₑ. A heavier mass is only rough, and the interpolation's noise can make it far too light.", "Coordinates of k are in the reciprocal axes of the conventional cell."], "caution": "Some of these results are doubtful; see the notes after them.", "structure": {"cell": {"a": 5.386, "b": 5.648, "c": 6.161, "alpha": 82.35, "beta": 76.6, "gamma": 56.22}, "sites": [["Pt", "1a", 0, 0, 0], ["Au", "2i", 0.2531, 0.5163, 0.5904], ["F", "2i", 0.1634, 0.93, 0.2663], ["F", "2i", 0.2153, 0.4015, 0.32], ["F", "2i", 0.2862, 0.614, 0.8807], ["F", "2i", 0.2661, 0.1193, 0.8391]], "relaxed_in": "r²SCAN+rVV10", "starting_structure": "a calculated one from the Alexandria database"}, "values": {"electron_mass_mₑ": 2.4, "electron_masses_by_direction_mₑ": {"along a": 0.87, "at 12° from the normal to the ac plane": 18, "at 12° from the normal to the ab plane": "over 50"}, "electron_mass_within_layers_mₑ": 1.7, "electron_density_of_states_mass_mₑ": 6.9, "effective_density_of_conduction_states_at_300_K_per_cm3": 4.6e+20, "conduction_bottom_at": "Γ", "distance_to_the_next_conduction_band_eV": 1.78, "hole_mass_mₑ": 7.6, "hole_masses_by_direction_mₑ": {"at 11° from [01−1]": 4.9, "at 4° from a": 5.7, "at 11° from [1−1−1]": "over 50"}, "hole_mass_within_layers_mₑ": 10, "hole_density_of_states_mass_mₑ": 14, "effective_density_of_valence_states_at_300_K_per_cm3": 1.2e+21, "valence_top_at": "zone-boundary point k = (0.5, 0, 0)", "distance_to_the_next_valence_band_eV": 0.29}, "ground_state": {"method": "r²SCAN+rVV10", "program": "dft", "energy_above_hull_meV_per_atom": 46, "magnetic_order": "none"}, "notes_on_the_results": {"notes": ["Electrons, whose edge lies at Γ: 0.87 mₑ along a, 17.9 at 12° from the normal to the ac plane and 55 at 12° from the normal to the ab plane, with a harmonic mean of 2.45. Within the layers the mass runs from 0.87 mₑ along a to 24.8 at 7° from [1−1−1], with a harmonic mean of 1.68. Their density-of-states mass, with all bands and valleys, is 6.90 mₑ. At the edge's own wavevector, the next band lies 2.01 eV higher. Among the states within 0.1 eV of the edge, that vertical distance falls to about 1.78 eV.", "Holes, whose edge lies at the zone-boundary point k = (0.5, 0, 0): 4.92 mₑ at 11° from [01−1], 5.69 at 4° from a and 68 at 11° from [1−1−1], with a harmonic mean of 7.62. Within the layers the mass runs from 5.69 mₑ at 3° from a to 48.6 at 3° from [1−1−1], with a harmonic mean of 10.2. Their density-of-states mass, with all bands and valleys, is 13.5 mₑ. At the edge's own wavevector, the next band lies 0.56 eV lower. Among the states within 0.1 eV of the edge, that vertical distance falls to about 0.29 eV.", "HSE06 puts the conduction bottom at zone-boundary point k = (0, 0, 0.5), so the electrons' masses may differ from these.", "HSE06 puts the valence top near k = (0.4, 0, 0.15), so the holes' masses may differ from these.", "With spin–orbit coupling the conduction bottom is at a point near k = (0, 0.02, −0.17), so the electrons' masses may differ from these.", "The gap of these bands, 0.22 eV, is well under HSE06's with spin–orbit coupling, 1.41, so their edges may be other states than the real ones, or have other shapes.", "The remaining notes are on the crystal's structure and ground state.", "In r²SCAN+rVV10, a gap as narrow as this crystal's is often half the real one, or less."], "on_the_method": {"known_error": "We have no test on bands as narrow as its holes', whose masses depend strongly on the functional, and whose real carriers often hop as small polarons."}}, "run_times": {"this_property": ["r²SCAN+rVV10 single point with band energies, 5 runs (11 atoms, 168 k-points): from 11 s (bands at 196 k-points) to 17 s (bands at 320 k-points) on 16 vCPUs, summing to 69 s.", "BoltzTraP2, band interpolation and Boltzmann transport (11 atoms, 3 bands, 725 irreducible k-points): 11 s on 4 vCPUs (Intel Xeon).", "Together these used 19 vCPU-minutes."]}}